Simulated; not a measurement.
{"formula": "Cu2In2Se3S", "space_group": "C2", "property": "point defect", "of": {"defect": "Mg on In's site"}, "method": {"name": "r²SCAN supercell at one k-point, searched from several starting structures in PBEsol, corrected for its size, and set against HSE06's band edges", "program": "VASP 6.6.1, with our DFT code for the band edges and the permittivity, and pydefect 0.10.1 for the correction", "known_error": "Twenty-four acceptors' levels were 0.26 eV from measured ones on average, and mostly too deep; formation energies were 0.5 eV off for Schottky and Frenkel pairs, nearly all in halides, and a like calculation of neutral oxygen vacancies was 0.8 eV off."}, "notes": ["Only the nearest neighbours are listed, so longer bonds may be left out.", "The remaining notes are on the crystal's structure and ground state.", "r²SCAN puts Cu's and Ag's filled d levels too high, so such a compound's gap is typically 0.6 to 1.1 eV too narrow, and can close."], "caution": "Some of these results are doubtful; see the notes after them.", "structure": {"cell": {"a": 12.878, "b": 5.727, "c": 5.736, "beta": 116.42}, "sites": [["Cu", "4c", 0.118, 0, 0.8516], ["In", "4c", 0.1237, 0.4808, 0.3776], ["Se", "2a", 0, 0.7674, 0], ["Se", "4c", 0.2502, 0.2362, 0.2175], ["S", "2b", 0, 0.215, 0.5]], "relaxed_in": "r²SCAN", "starting_structure": "a calculated one, made by putting other elements into a structure from the Materials Project or the Crystallography Open Database and relaxing it with the learned potential PET-OMat"}, "values": {"host_band_gap_eV": 0.88, "stable_charges": [0, -1], "transition_levels": [{"charges": "0/-1", "above_valence_band_eV": 0.04, "below_conduction_band_eV": 0.84, "kind": "shallow acceptor"}], "formation_energy_with_fermi_level_at_valence_band_top_eV": {"0": 0.93, "-1": 0.96}, "formation_energy_with_fermi_level_in_mid_gap_eV": 0.52, "growth_for_these_energies": {"favours_the_defect": "most", "chemical_potentials_from_elements_at_0_K_eV": {"Mg": -2.75, "In": -1.31}, "in_equilibrium_with": ["solid CuInS₂ from the Materials Project", "solid MgS from the Materials Project", "solid Cu₂InS₃ from Alexandria"]}}, "ground_state": {"method": "r²SCAN", "program": "our DFT code", "energy_above_hull_meV_per_atom": 2, "magnetic_order": "none"}, "notes_on_the_results": {"notes": ["Charges from +1 to −1 were calculated, in a supercell of 48 atoms whose images lie 10.7 Å apart. There, at one mean-value k-point, away from Γ, VASP relaxed ten defect structures with PBEsol, and then, with r²SCAN, the best at each charge that the defect held. A relaxation stops, often at its first step in the second functional, once it is predicted to gain under 4 meV more in the first or 8 meV in the second, and that gain is counted. One that runs out of steps may have up to 50 meV left. The size correction (after Kumagai and Oba) uses a static permittivity of 12.3 to 13.2 by axis, from our DFT code's perturbation theory with r²SCAN. That functional gives this crystal a direct gap of only 0.15 eV, so the permittivity is a rough one, from a coarse k-mesh that avoids the points of high symmetry.", "Aligned by the mean electrostatic potential, HSE06's valence-band top lies 0.60 eV below r²SCAN's, and its conduction-band bottom 0.13 eV above r²SCAN's, whose gap is 0.15 eV with the supercell's settings. Unless it is said below, a deep level stays put while those edges move, so its depth changes by that edge's shift.", "The level (0/−1) is shallow: no deeper state of its hole was found by a search that began in PBEsol, and a hydrogen-like model with a calculated band mass of 0.44 free-electron masses binds it by roughly 0.037 eV.", "At a charge of −1, it has 1 S at 2.43 Å and 3 Se at 2.55 Å, where In had 1 S at 2.52 Å and 3 Se at 2.61 Å.", "These energies put the crystal 2 meV per atom above its competing phases of other formulas, which is within the functional's error, so it is taken as level with them, which narrows the chemical potentials' range or fixes them.", "At a charge of −1 at least one starting structure didn't settle, or rearranged the whole cell, and is left out.", "With the Fermi level at the valence-band top, the formation energy is 5.61 eV at a charge of +1. By these runs that charge is never stable, and in a larger cell the defect may not keep it."]}, "run_times": {"this_property": ["Our DFT code, r²SCAN single point (8 atoms, 48 k-points): 13 s on 4 vCPUs (AMD EPYC).", "Our DFT code, HSE06 single point, 2 runs (8 atoms, 75 k-points): 71 s to 1.7 min each on 16 vCPUs (AMD EPYC).", "Our DFT code, HSE06 single point with band energies (8 atoms, 75 k-points, bands at 5 k-points): 98 s on 16 vCPUs (AMD EPYC).", "Our DFT code, r²SCAN single point with band energies (8 atoms, 5×5×5 k-mesh, bands at 4 k-points): 17 s on 4 vCPUs (AMD EPYC).", "Our DFT code, r²SCAN DFPT permittivity and Born charges with their ground state (8 atoms, 50 k-points): 2.9 min on 16 vCPUs (AMD EPYC).", "Our DFT code, r²SCAN DFPT Γ-point phonons with their ground state (8 atoms, 50 k-points): 15 min on 16 vCPUs (AMD EPYC).", "pydefect, finite-size charge corrections, 9 runs: 2 to 3 s each on 4 vCPUs, summing to 22 s.", "Its runs, timed or not, include those on the perfect crystal, and any on an element, but not those behind its hull of competing phases."]}}